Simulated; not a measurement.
{"formula": "Ti2Mo2Rh", "space_group": "I4/mmm", "property": "relaxed structure and formation energy", "method": {"name": "r²SCAN", "program": "dft", "known_error": "On alloys and other crystals with few anions or none in our tests, it missed measured formation enthalpies by 0.05 eV per atom and volumes by 1.5% on average. Its competing phases and elements may have used one too. Put on one zero, their energies agreed within 0.13 meV per atom in nine of ten, but about one magnetic run in fifty ended in another state."}, "notes": ["A learned potential took the relaxation's first steps, and DFT finished it. No distortion of lower symmetry was looked for, except any that an order of spins or orbitals brings, so the crystal may be unstable against one.", "The hull is built from a list of measured and predicted phases of these elements, in the same method. Most of those were relaxed by a learned potential and then loosely by DFT, which in a few left the potential's cell as it was.", "In our tests the cohesive energies of 22 transition metals missed by 0.4 eV per atom on average, and a compound carries its elements' errors in proportion.", "The states at the Fermi level are averaged over about 0.1 eV.", "The formation energy is relative to ω-Ti (lower in r²SCAN than its usual form), bcc Mo and fcc Rh.", "Our list of phases has no other structure of this formula, so none was compared."], "values": {"formation_energy_eV_per_atom": -0.5, "energy_above_hull_meV_per_atom": 0, "cohesive_energy_eV_per_atom": 5.71, "band_gap_eV": 0.0, "states_at_fermi_level_per_eV_per_atom": 0.39, "unenhanced_sommerfeld_coefficient_mJ_per_K2_per_mol_of_atoms": 0.92, "density_g_per_cm3": 8.49, "volume_Å3_per_atom": 15.27, "magnetic_order": "none", "dimensions_of_bonding": 3, "is_polar": false, "nearest_neighbours_Å": {"Mo–Mo": 2.67, "Ti–Rh": 2.7}, "neighbours": {"Ti": "4 Rh at 2.70 Å, 5 Mo (4 at 2.74 and 1 at 3.13 Å) and 5 Ti at 3.12 Å", "Mo": "8 Mo (4 at 2.67 and 4 at 3.12 Å), 5 Ti (4 at 2.74 and 1 at 3.13 Å) and 1 Rh at 3.18 Å", "Rh": "8 Ti at 2.70 Å, 4 Rh at 3.12 Å and 2 Mo at 3.18 Å"}, "lowest_mixture_of_other_formulas": [{"formula": "Ti8Mo3Rh5", "space_group": "I4/mmm", "share_of_atoms": 0.64, "formation_energy_eV_per_atom": -0.672, "structure_is_from": "our own calculations"}, {"formula": "TiMo4", "space_group": "R-3m", "share_of_atoms": 0.3, "formation_energy_eV_per_atom": -0.137, "structure_is_from": "OQMD"}, {"formula": "TiMo2", "space_group": "I4/mmm", "share_of_atoms": 0.06, "formation_energy_eV_per_atom": -0.147, "structure_is_from": "OQMD"}], "energy_above_that_mixture_meV_per_atom": -20}, "structure": {"cell": {"a": 3.115, "c": 15.735}, "sites": [["Ti", "4e", 0, 0, 0.4009], ["Mo", "4e", 0, 0, 0.2021], ["Rh", "2a", 0, 0, 0]], "relaxed_in": "r²SCAN", "before_relaxation": {"source": "a guess, made by putting other elements into another crystal's structure, and relaxing or resizing it with learned potentials", "space_group": "I4/mmm", "cell": {"a": 3.133, "c": 15.669}, "sites": [["Ti", "4e", 0, 0, 0.4012], ["Mo", "4e", 0, 0, 0.2015], ["Rh", "2a", 0, 0, 0]]}}, "notes_on_the_results": {"notes": ["The relaxed crystal is itself among the listed phases, one built by analogy with a form of Ti₂V₂Rh.", "No lower state came from starting with parallel or opposed spins."]}, "run_times": {"relaxation_and_ground_state": ["The learned potential PET-MAD, first guess at the structure, which DFT may not use (5 atoms): 16 s on 4 vCPUs (Intel Xeon).", "r²SCAN single point, 9 runs: from 5 s (5 atoms, 512 k-points, light settings) to 18 s (10 atoms, 256 k-points, spin-polarised, light settings) on 4 vCPUs (AMD EPYC), summing to 90 s.", "r²SCAN single point (10 atoms, 288 k-points, spin-polarised, light settings): 14 s on 16 vCPUs (AMD EPYC).", "r²SCAN relaxation, 2 runs (5 atoms): 12 s (576 k-points, 7 steps) and 12 s (1,152 k-points, 4 steps) on 4 vCPUs (AMD EPYC).", "r²SCAN single point with band energies (5 atoms, 675 k-points, bands at 255 k-points): 14 s on 4 vCPUs (AMD EPYC).", "Together these used 13 vCPU-minutes."]}}